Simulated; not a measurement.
{"material": "amorphous SiO₂/largely crystalline HfO₂ with an oxide layer of 50% Mg and 50% Sr, at 10.9×10¹⁴ cations/cm²", "family": "thinner and thicker dipole layers between amorphous silica and largely crystalline hafnia", "design": {"dopant": "Mg", "codopant": "Sr", "share": 50, "cations": 12}, "added_cations_1e14_per_cm2": {"Mg": 5.44, "Sr": 5.44}, "method": "Learned potentials made this structure. NEP89 quenched the two films, and PET-MAD relaxed them, and then, with every mass set to 25 u, melted the middle of the stack at 5000 K, held it at 3200 K for 4.5 ps, cooled it to 1400 K in 9 ps and then to 100 K, and relaxed it. r²SCAN at 500 eV (PAW, Γ point, dipole correction) then relaxed it for up to 12 steps, towards 0.12 eV/Å. Atoms tagged 0 stayed where the potentials put them, and those tagged 2 moved as one body. The undoped stacks' and crystalline oxides' values were calculated beforehand in the DFT code, with the same PAW files. A threshold shift is the vacuum step of a blank, which is the same stack with a layer of HfO₂, less this stack's. The blank's layer has as many cations as this one. What HSE06 adds to the blank is taken from a blank with eight. No cell was tested for whether bonds still join the silica to the hafnia.", "check_against_measurements": "At this dose the method failed its check. With La, Al and Y, mean shifts from the blank were 0.37 V off, where predicting no shift gives 0.29, though the three came out in the measured order. From the stack with no layer, which wasn't the check's zero, they were 0.20 V off. The measured values were interpolated or scaled from other doses, and the other elements and quantities are unchecked at this one. Measured with Mg alone, in other stacks: −0.2 V (Ritzenthaler et al., ICICDT 2015) and −0.5 V (Sato et al., VLSI Symposium 2008), both at unknown doses. Measured with Sr alone, in other stacks: the most negative of five caps of unknown dose (Kirsch et al., Applied Physics Letters, 2008), whose shifts were 0.25 to 0.6 V in size (Sivasubramani et al., VLSI Symposium 2007).", "limits": "There is no silicon channel, gate metal or fixed charge, and the layer was put at the interface by hand. The potentials have no explicit long-range electrostatics. PET-MAD's energies favour large dipoles more than r²SCAN's do, so it probably exaggerates differences between layers. The slab's free faces can set its gap. The melt's height is fixed by an assumed volume for each oxide, which the added thickness mostly repeats.", "note": "This is one small glass. Its step scatters from glass to glass by 0.6 to 1.2 V, depending on the layer, so only the mean of many is a prediction. A state's shares are as the DFT code divides it among the atoms, and another division would give other shares.", "zero_of_the_shifts": "The blank only adds HfO₂ to HfO₂, which should shift nothing, yet its vacuum step lies 0.41 ± 0.05 V from that of the stack with no layer, for an unknown cause. So the zero of these shifts is unsure by about that much, and those from the blank were mostly more negative than the measured ones.", "threshold_shift_of_all_cells_V": {"mean": -1.234, "standard_error": 0.091, "cells": 128, "mean_from_the_stack_with_no_layer": -0.824}, "r2SCAN": {"vacuum_step_hafnia_less_silica_eV": 0.199, "slab_gap_eV": 3.263, "highest_filled_state_shares": {"Si": 0.0, "O": 0.92, "Hf": 0.02, "Sr": 0.04, "Mg": 0.01}, "lowest_empty_state_shares": {"Si": 0.29, "O": 0.68, "Hf": 0.0, "Sr": 0.02, "Mg": 0.01}, "threshold_shift_V": -2.051, "largest_force_left_eV_per_angstrom": 0.078, "dopants": {"Mg": {"effective_coordination_number": 4.53, "oxygen_bond_angstrom": 2.061, "share_of_its_oxygens_on_Si": 0.36, "share_of_its_oxygens_on_Hf": 0.59}, "Sr": {"effective_coordination_number": 5.38, "oxygen_bond_angstrom": 2.496, "share_of_its_oxygens_on_Si": 0.46, "share_of_its_oxygens_on_Hf": 0.46}}, "Si_O_Si_bridges": 43, "oxygens_on_one_Si": 10, "O_O_bonds": 0}, "structure_from_the_learned_potentials": {"cell_angstrom": [10.5, 10.5, 30.0], "elements": "Si O O O O O O Si O Si O O Si O Si Si O O O O O O O Si O Si Si Si O Si O O Si O Si O O O Si Si O O O O O O Si Si O O O O O O Si Si O O O O O Si Si O O O O Si O Si O Si Hf O O Hf O O Hf Hf Hf O O Hf O O Hf O O O O O O Hf Hf O O Hf O O O O O O O O Hf O O Hf O O Hf Hf O O Hf O O O O O O Hf O Hf O O O Hf O O O Hf Hf Hf Hf O O O O O Hf Hf O O Sr O Mg Mg Mg Sr O Sr Mg O Sr O O Mg O Sr O Sr O O O Mg", "tags": "111010101010111010011001010101100011111010010110000111001101001101000001211112221112221121212212111211121112221221221211222121111212212121212222111111111111111111111111", "positions_angstrom": [[9.241, 4.936, 11.71], [2.933, 8.382, 12.166], [1.312, 6.03, 15.111], [4.388, 4.452, 6.343], [1.209, 8.985, 15.262], [7.135, 4.186, 6.276], [10.026, 1.798, 11.998], [8.097, 5.47, 6.651], [5.549, 2.555, 12.733], [2.338, 1.19, 6.087], [6.236, 1.54, 10.113], [5.652, 2.505, 7.72], [5.753, 7.539, 9.882], [7.09, 6.653, 10.046], [4.914, 2.428, 14.344], [0.326, 8.301, 8.712], [8.196, 8.682, 12.158], [5.387, 7.601, 8.32], [7.51, 8.94, 7.254], [6.788, 0.305, 12.325], [4.051, 6.596, 13.734], [2.685, 3.723, 8.055], [7.8, 0.941, 7.844], [0.572, 2.71, 11.262], [9.202, 10.196, 5.698], [5.707, 1.337, 11.644], [0.176, 9.542, 6.03], [0.706, 7.47, 15.665], [9.549, 5.746, 5.95], [2.922, 1.239, 11.201], [9.483, 6.501, 11.476], [5.148, 8.707, 6.059], [6.307, 1.23, 8.492], [0.181, 9.492, 7.644], [1.731, 8.911, 11.242], [1.044, 7.375, 17.262], [9.543, 8.418, 9.728], [4.659, 6.947, 10.934], [7.379, 5.202, 9.396], [5.132, 10.328, 6.315], [8.895, 4.674, 13.248], [1.743, 5.409, 6.115], [5.978, 4.854, 8.557], [2.092, 2.397, 11.998], [0.517, 6.892, 7.922], [3.434, 1.831, 9.788], [4.279, 7.465, 12.452], [0.481, 6.482, 6.348], [0.49, 7.967, 5.562], [2.345, 2.781, 5.63], [3.814, 0.568, 5.77], [6.196, 9.027, 10.409], [1.628, 8.381, 9.719], [4.085, 3.682, 14.971], [2.765, 4.144, 6.485], [6.256, 7.944, 6.99], [8.044, 4.391, 10.663], [5.544, 8.516, 12.866], [8.501, 5.274, 8.227], [4.277, 0.594, 11.776], [6.557, 0.323, 5.652], [7.849, 10.387, 6.583], [6.681, 9.221, 11.939], [0.308, 8.688, 12.017], [1.267, 0.123, 5.458], [0.926, 2.449, 9.686], [5.297, 0.058, 7.941], [2.272, 2.344, 8.8], [1.971, 1.234, 7.671], [5.749, 4.013, 7.166], [7.004, 6.656, 6.371], [9.46, 8.071, 11.317], [10.033, 2.171, 24.107], [4.767, 0.584, 20.432], [4.705, 3.856, 20.669], [0.481, 5.615, 20.459], [9.929, 2.009, 18.613], [3.635, 3.92, 24.534], [2.192, 7.419, 23.012], [4.783, 5.668, 24.1], [3.124, 2.272, 16.534], [9.779, 5.955, 18.786], [4.397, 8.78, 19.224], [10.031, 5.67, 24.116], [6.033, 5.669, 22.515], [6.075, 0.418, 24.481], [0.584, 2.196, 20.317], [10.002, 3.881, 20.485], [8.883, 7.422, 24.542], [9.828, 7.358, 20.987], [8.886, 0.427, 24.542], [9.998, 0.429, 20.59], [8.884, 3.919, 24.537], [4.781, 9.166, 24.106], [8.57, 7.4, 19.459], [0.782, 9.164, 22.53], [9.363, 0.027, 17.103], [5.953, 2.247, 20.174], [6.211, 2.081, 15.242], [0.826, 3.922, 24.48], [1.947, 7.503, 20.719], [7.09, 1.602, 18.502], [9.918, 4.034, 16.354], [3.31, 9.167, 22.718], [9.61, 7.264, 15.346], [4.004, 0.514, 17.253], [2.809, 7.392, 18.533], [8.562, 2.172, 22.718], [0.826, 0.42, 24.48], [7.448, 7.421, 23.009], [7.188, 3.882, 20.702], [3.634, 7.418, 24.533], [10.033, 9.17, 24.117], [3.274, 4.054, 19.214], [8.561, 9.173, 22.731], [3.307, 5.669, 22.717], [5.969, 9.355, 20.43], [0.789, 2.169, 22.525], [1.994, 3.913, 20.87], [7.246, 0.452, 20.846], [0.781, 5.673, 22.528], [3.313, 2.168, 22.724], [6.075, 3.925, 24.481], [3.268, 0.316, 19.156], [3.635, 0.417, 24.537], [0.646, 9.144, 20.472], [7.266, 9.079, 18.912], [2.014, 0.305, 20.872], [4.327, 5.976, 19.228], [7.449, 0.422, 23.014], [1.833, 5.587, 18.937], [8.56, 5.672, 22.727], [6.074, 7.415, 24.476], [5.934, 5.52, 20.4], [7.446, 3.922, 23.008], [8.714, 0.331, 18.969], [4.781, 2.169, 24.113], [6.922, 7.434, 20.903], [6.035, 2.175, 22.53], [7.099, 6.002, 18.793], [0.825, 7.421, 24.49], [6.036, 9.165, 22.523], [2.197, 3.918, 23.008], [2.198, 0.418, 23.01], [1.869, 0.022, 11.194], [0.178, 4.278, 11.332], [3.981, 9.327, 15.187], [2.614, 4.137, 17.085], [10.068, 1.961, 16.495], [0.824, 5.194, 17.241], [0.726, 9.858, 17.08], [8.431, 9.509, 15.156], [9.472, 1.154, 14.769], [5.926, 7.614, 17.378], [6.032, 0.897, 16.871], [2.227, 2.109, 18.941], [8.466, 3.953, 18.435], [4.702, 2.76, 18.404], [9.791, 8.942, 18.984], [3.296, 5.57, 15.318], [3.689, 7.198, 16.729], [8.126, 2.392, 13.506], [1.884, 9.393, 18.662], [0.982, 0.68, 13.821], [1.444, 1.3, 16.274], [6.219, 9.575, 16.047], [3.753, 1.277, 14.575], [9.847, 5.299, 14.847]]}, "structure_after_r2SCAN": {"cell_angstrom": [10.5, 10.5, 30.0], "elements": "Si O O O O O O Si O Si O O Si O Si Si O O O O O O O Si O Si Si Si O Si O O Si O Si O O O Si Si O O O O O O Si Si O O O O O O Si Si O O O O O Si Si O O O O Si O Si O Si Hf O O Hf O O Hf Hf Hf O O Hf O O Hf O O O O O O Hf Hf O O Hf O O O O O O O O Hf O O Hf O O Hf Hf O O Hf O O O O O O Hf O Hf O O O Hf O O O Hf Hf Hf Hf O O O O O Hf Hf O O Sr O Mg Mg Mg Sr O Sr Mg O Sr O O Mg O Sr O Sr O O O Mg", "tags": "111010101010111010011001010101100011111010010110000111001101001101000001211112221112221121212212111211121112221221221211222121111212212121212222111111111111111111111111", "positions_angstrom": [[9.272, 4.886, 11.688], [2.969, 8.323, 12.117], [1.447, 5.798, 14.971], [4.388, 4.452, 6.343], [1.366, 8.751, 15.11], [7.135, 4.186, 6.276], [10.084, 1.726, 11.952], [8.097, 5.47, 6.651], [5.688, 2.526, 12.68], [2.338, 1.19, 6.087], [6.298, 1.529, 10.094], [5.652, 2.505, 7.72], [5.781, 7.52, 9.867], [7.117, 6.636, 10.034], [5.086, 2.331, 14.293], [0.326, 8.301, 8.712], [8.225, 8.604, 12.145], [5.387, 7.601, 8.32], [7.51, 8.94, 7.254], [6.844, 0.24, 12.288], [4.107, 6.465, 13.624], [2.685, 3.723, 8.055], [7.8, 0.941, 7.844], [0.615, 2.67, 11.255], [9.202, 10.196, 5.698], [5.788, 1.302, 11.624], [0.176, 9.542, 6.03], [0.871, 7.243, 15.535], [9.549, 5.746, 5.95], [2.988, 1.219, 11.172], [9.538, 6.452, 11.446], [5.148, 8.707, 6.059], [6.307, 1.23, 8.492], [0.181, 9.492, 7.644], [1.778, 8.881, 11.205], [1.249, 7.151, 17.119], [9.545, 8.393, 9.718], [4.67, 6.898, 10.863], [7.389, 5.179, 9.4], [5.132, 10.328, 6.315], [8.911, 4.597, 13.209], [1.743, 5.409, 6.115], [5.978, 4.854, 8.557], [2.144, 2.366, 11.962], [0.517, 6.892, 7.922], [3.458, 1.826, 9.751], [4.305, 7.385, 12.388], [0.481, 6.482, 6.348], [0.49, 7.967, 5.562], [2.345, 2.781, 5.63], [3.814, 0.568, 5.77], [6.24, 9.002, 10.381], [1.648, 8.375, 9.677], [4.342, 3.609, 14.907], [2.765, 4.144, 6.485], [6.256, 7.944, 6.99], [8.072, 4.359, 10.637], [5.567, 8.441, 12.809], [8.501, 5.274, 8.227], [4.35, 0.578, 11.723], [6.557, 0.323, 5.652], [7.849, 10.387, 6.583], [6.716, 9.163, 11.919], [0.349, 8.664, 11.975], [1.267, 0.123, 5.458], [0.929, 2.438, 9.666], [5.297, 0.058, 7.941], [2.272, 2.344, 8.8], [1.971, 1.234, 7.671], [5.749, 4.013, 7.166], [7.004, 6.656, 6.371], [9.499, 8.022, 11.303], [10.29, 1.896, 23.918], [5.02, 0.313, 20.251], [4.942, 3.59, 20.481], [0.707, 5.343, 20.289], [10.143, 1.74, 18.457], [3.893, 3.645, 24.345], [2.45, 7.144, 22.823], [5.041, 5.393, 23.911], [3.291, 2.025, 16.46], [10.012, 5.675, 18.594], [4.619, 8.52, 19.069], [10.289, 5.396, 23.927], [6.29, 5.394, 22.326], [6.332, 0.143, 24.292], [0.827, 1.924, 20.138], [10.241, 3.609, 20.311], [9.141, 7.147, 24.354], [10.06, 7.085, 20.796], [9.144, 0.152, 24.353], [10.237, 0.158, 20.423], [9.142, 3.644, 24.348], [5.039, 8.891, 23.917], [8.812, 7.13, 19.262], [1.04, 8.889, 22.342], [9.54, -0.237, 16.951], [6.176, 1.984, 20.008], [6.379, 1.885, 15.144], [1.084, 3.647, 24.291], [2.193, 7.247, 20.54], [7.304, 1.354, 18.341], [10.082, 3.773, 16.192], [3.568, 8.892, 22.529], [9.762, 7.056, 15.264], [4.206, 0.244, 17.099], [3.035, 7.142, 18.399], [8.82, 1.897, 22.529], [1.084, 0.146, 24.291], [7.706, 7.146, 22.82], [7.423, 3.618, 20.514], [3.892, 7.144, 24.344], [10.291, 8.895, 23.928], [3.505, 3.818, 19.048], [8.819, 8.898, 22.542], [3.564, 5.394, 22.528], [6.214, 9.077, 20.248], [1.047, 1.895, 22.336], [2.233, 3.637, 20.678], [7.498, 0.164, 20.651], [1.038, 5.398, 22.34], [3.571, 1.893, 22.535], [6.333, 3.65, 24.292], [3.502, 0.034, 19.007], [3.893, 0.142, 24.348], [0.871, 8.88, 20.302], [7.484, 8.802, 18.713], [2.253, 0.044, 20.693], [4.554, 5.72, 19.068], [7.707, 0.147, 22.825], [2.059, 5.344, 18.778], [8.818, 5.397, 22.538], [6.332, 7.14, 24.287], [6.176, 5.255, 20.217], [7.704, 3.647, 22.82], [8.924, 0.069, 18.828], [5.039, 1.894, 23.924], [7.18, 7.159, 20.71], [6.293, 1.9, 22.341], [7.318, 5.734, 18.598], [1.083, 7.146, 24.301], [6.293, 8.89, 22.334], [2.455, 3.644, 22.819], [2.456, 0.143, 22.821], [1.951, -0.014, 11.15], [0.218, 4.237, 11.329], [4.122, 9.158, 15.122], [2.752, 3.893, 16.937], [10.253, 1.696, 16.382], [0.988, 4.955, 17.111], [0.888, 9.563, 16.972], [8.608, 9.287, 15.014], [9.623, 0.939, 14.652], [6.151, 7.335, 17.166], [6.226, 0.652, 16.739], [2.455, 1.83, 18.74], [8.683, 3.68, 18.293], [4.889, 2.5, 18.202], [10.022, 8.684, 18.808], [3.443, 5.387, 15.215], [3.891, 6.969, 16.581], [8.261, 2.273, 13.517], [2.111, 9.129, 18.507], [1.126, 0.503, 13.753], [1.625, 1.021, 16.154], [6.397, 9.347, 15.875], [3.907, 1.191, 14.478], [9.978, 5.107, 14.763]]}, "run_times": ["melt and quench of 2 cells with the learned potential PET-MAD, 64 runs (168 atoms): 3,238 to 5,884 s each on 4 vCPUs (AMD EPYC, Intel Xeon).", "r²SCAN relaxation, 128 runs (168 atoms): 125 to 979 s each on 16 vCPUs (AMD EPYC, Intel Xeon).", "HSE06 single point, 4 runs (168 atoms): 448 to 914 s each on 16 vCPUs (AMD EPYC, Intel Xeon)."]}